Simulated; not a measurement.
{"formula": "ScSbSe3", "space_group": "P2_1/m", "property": "lattice thermal conductivity", "of": {"temperature_K": 300}, "method": {"name": "the phonons' Boltzmann equation with three-phonon, four-phonon and isotope scattering, and wave-like tunnelling between branches, on forces from r²SCAN+rVV10", "program": "The DFT code, phono3py 4.13 and FourPhonon 1.3, with our own scripts for the force constants", "known_error": "In our test of r²SCAN+rVV10 near 300 K on 14 crystals of layers or chains, and none of molecules, it was typically a factor of 1.4 from the measured value, and mostly too high."}, "notes": ["The crystal is taken as perfectly ordered, and any mixing of its elements on one kind of site, as in a solid solution, would usually lower the conductivity, and greatly if their masses differ widely.", "The conductivity is a mean over directions, for the perfect lattice as it is at 0 K, whether or not that survives to this temperature.", "The force constants were fitted to the forces in 142 randomly displaced supercells, with Born charges found by perturbation theory with r²SCAN.", "Across weak bonds the value is the least sure: in three layered crystals, other random supercells moved it by 11 to 24%, and the ratio of the best direction to the worst by up to 37%.", "The strongest bonds set the cubic forces' share, which says little of a loosely held atom.", "The carriers' medians are weighted by the heat that each mode carries, and that of the free path needn't be the product of the other two. These medians follow whichever modes still carry the heat, so more scattering can raise them.", "The carriers' speed along a direction is only its part that way, and the figures that name no direction are of the mean.", "Branches are counted from the lowest at each wavevector.", "The phonons' mesh has 945 wavevectors, and a listed mode's share of the heat is that of all its equivalent wavevectors together. The modes nearest Γ also stand for the longer waves that the mesh misses, so their shares, and those of the lowest frequencies, depend on the mesh.", "Tunnelling between branches is in the conductivity, and is left out of the shares of the heat and of the medians.", "The grains' walls are taken to scatter every phonon. The values by axis within one grain have the bulk crystal's tunnelling.", "An element's sites are numbered in the order in which the structure lists them.", "Wavevectors q are in the reciprocal axes of the conventional cell.", "The values leave out spin–orbit coupling.", "The remaining notes are on the crystal's structure and ground state.", "Without spin–orbit coupling, a narrow gap in r²SCAN+rVV10 of a compound of Sb, Te, Hg or Tl can be too wide as well as too narrow."], "values": {"conductivity_W_per_m_K": 4.0, "conductivity_by_axis_W_per_m_K": {"a": 4.5, "b": 6.3, "c": 1.1}, "isotopically_pure_conductivity_W_per_m_K": 4.0, "conductivity_in_100_nm_grains_W_per_m_K": 2.3, "conductivity_by_axis_within_one_100_nm_grain_W_per_m_K": {"a": 2.3, "b": 4.2, "c": 0.44}, "frequency_below_which_heat_is_carried_in_100_nm_grains_cm-1": {"50%": 45, "90%": 115}, "percent_of_heat_by_the_lowest_three_branches_in_100_nm_grains": 66, "lattice_thermal_diffusivity_mm2_per_s": 2.6, "isochoric_heat_capacity_MJ_per_m3_K": 1.51, "heat_carriers": {"median_free_path_nm": 59, "median_speed_km_per_s": 2.0, "median_lifetime_ps": 28, "percent_of_heat_capacity_that_carries_half_the_heat": 0.91}, "heat_carriers_along_the_best_direction": {"median_speed_km_per_s": 1.6, "median_lifetime_ps": 16, "percent_of_heat_capacity_that_carries_half_the_heat": 1.2}, "heat_carriers_along_the_worst_direction": {"median_speed_km_per_s": 1.3, "median_lifetime_ps": 110, "percent_of_heat_capacity_that_carries_half_the_heat": 0.06}, "frequency_below_which_heat_is_carried_cm-1": {"50%": 32, "90%": 90}, "percent_of_heat_by_frequency_cm-1": {"0 to 20": 21, "20 to 40": 40, "40 to 60": 18, "60 to 80": 8, "80 to 100": 5, "100 to 120": 3, "120 to 140": 1, "over 140": 4}, "percent_of_heat_by_branch": {"1": 26, "2": 28, "3": 26, "4": 2, "5": 2, "6": 3, "7 to 30": 13}, "modes_that_carry_the_most_heat": [{"branch": 3, "at": "q = (0, 1/15, 1/7)", "equivalent_wavevectors": 4, "frequency_cm-1": 25, "speed_km_per_s": 3.8, "lifetime_ps": 58, "percent_of_heat": 2.4}, {"branch": 2, "at": "q = (1/9, 0, 0)", "equivalent_wavevectors": 2, "frequency_cm-1": 12, "speed_km_per_s": 2.3, "lifetime_ps": 260, "percent_of_heat": 2.3}, {"branch": 3, "at": "q = (1/9, 0, 0)", "equivalent_wavevectors": 2, "frequency_cm-1": 21, "speed_km_per_s": 3.9, "lifetime_ps": 90, "percent_of_heat": 2.2}, {"branch": 3, "at": "q = (0, 1/15, 0)", "equivalent_wavevectors": 2, "frequency_cm-1": 24, "speed_km_per_s": 4.0, "lifetime_ps": 65, "percent_of_heat": 1.9}, {"branch": 3, "at": "q = (1/9, 1/15, 0)", "equivalent_wavevectors": 4, "frequency_cm-1": 31, "speed_km_per_s": 3.7, "lifetime_ps": 42, "percent_of_heat": 1.7}, {"branch": 2, "at": "q = (0, 1/15, 0)", "equivalent_wavevectors": 2, "frequency_cm-1": 14, "speed_km_per_s": 2.5, "lifetime_ps": 160, "percent_of_heat": 1.7}, {"branch": 2, "at": "q = (0, 1/15, 1/7)", "equivalent_wavevectors": 4, "frequency_cm-1": 16, "speed_km_per_s": 2.3, "lifetime_ps": 110, "percent_of_heat": 1.6}, {"branch": 3, "at": "q = (0, 0, 1/7)", "equivalent_wavevectors": 2, "frequency_cm-1": 13, "speed_km_per_s": 2.6, "lifetime_ps": 160, "percent_of_heat": 1.6}], "heat_capacity_weighted_anharmonic_linewidth_percent_of_frequency": 1.5, "cubic_forces_at_classical_thermal_displacements_percent_of_harmonic": 19, "four_phonon_percent_of_heat_carrying_phonons_scattering": 4, "tunnelling_percent_of_conductivity": 3}, "structure": {"cell": {"a": 7.007, "b": 3.888, "c": 9.657, "beta": 89.94}, "sites": [["Sc", "2e", 0.0688, 0.25, 0.326], ["Sb", "2e", 0.4195, 0.25, 0.7017], ["Se", "2e", 0.0876, 0.25, 0.8323], ["Se", "2e", 0.397, 0.25, 0.1587], ["Se", "2e", 0.7772, 0.25, 0.5095]], "relaxed_in": "r²SCAN+rVV10", "starting_structure": "a calculated one from the Alexandria database"}, "ground_state": {"method": "r²SCAN+rVV10", "program": "dft", "energy_above_hull_meV_per_atom": 27, "magnetic_order": "none"}, "notes_on_the_results": {"notes": ["The conductivity would be 5% higher without four-phonon scattering, and 4% lower in the relaxation-time approximation.", "Our own correction for the longest sound waves, which phono3py's mesh samples poorly, gives 12% of the conductivity.", "Tunnelling isn't calculated again for the mean values without four-phonon scattering, with one isotope of each element and in grains, but is held at 0.11 W/(m K).", "By the fitted force constants, the lowest optical mode at Γ is 52 cm⁻¹, moving the atoms mostly along b, with 64% of its kinetic energy on Sb and 34% on Se (26% on Se2); and the lowest mode of the waves that double the cell, at q = (0, 0, 1/2), is 14 cm⁻¹, moving the atoms mostly along b, with 59% of its kinetic energy on Se (20% on Se1 and 20% on Se3), 30% on Sb and 12% on Sc. Under 40 cm⁻¹ the fit can be off by tens of cm⁻¹, and can hide a weak instability.", "A separate calculation of its harmonic spectrum, by frozen waves, found no imaginary mode at its own wavevectors."]}, "run_times": {"this_property": ["Drawing of randomly displaced supercells: 1 s on 4 vCPUs (Intel Xeon).", "r²SCAN+rVV10 single point, 146 runs: from 7 s (30 atoms, 2×2×2 k-mesh) to 74 s (50 atoms, 10 k-points) on 16 vCPUs, summing to 39 min.", "r²SCAN DFPT permittivity and Born charges with their ground state (10 atoms, 96 k-points, further k-points of its own for the field's response): 43 s on 16 vCPUs (AMD EPYC).", "phono3py and FourPhonon, phonon Boltzmann transport with three-phonon scattering and randomly sampled four-phonon processes, after a fit of force constants to given forces (10 atoms, 945 three-phonon q-points): 4.7 min on 16 vCPUs (AMD EPYC).", "Together these used 12 vCPU-hours."]}}